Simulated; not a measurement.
{"fragment": "Pt(CO)2", "formula": "PtC2O2", "face": "Pt(111)", "about": "Part of a network of reactions for the thermal atomic layer deposition of Pt on itself. The slab was cut from the crystal at rev-vdW-DF2's lattice (a = 3.954 Å), and is 6.8 Å thick, with its lowest 50% of atoms held. In rev-vdW-DF2's tests of this slab with Cl, CO and an adatom, a finer k-mesh than the energies' moved an energy of adsorption by up to 0.02 eV (1.5%), a wider cell (where the site was the same) by 0.03 eV (1.7%), and more held layers by 0.04 eV (2.7%), where the percentages are of those energies' mean size.", "method": "Plane-wave PAW DFT. rev-vdW-DF2 made the structures and vibrations, from starts that learned potentials proposed, and r²SCAN+rVV10, optB88-vdW and RPBE are single points on those structures. optB88-vdW is close kin to rev-vdW-DF2, so their agreement shows little, and RPBE has no dispersion, so it binds large fragments too weakly. A star marks what is adsorbed. Each fragment is alone in its cell on a clean face, where a film that grows is crowded and rough. Energies are electronic, with no zero-point energy unless they say so. The slab is Pt76, with its lowest 38 atoms held, in a cell of 1.29 nm² by 25 Å, with a dipole correction. Its k-mesh is 2×2 shifted for structures and 3×3 shifted for energies, which are extrapolated from a Gaussian smearing of 0.2 eV. Each energy had a search for lower electronic states. rev-vdW-DF2's also tested for a magnet, and the other methods have spin only where it found one. Free molecules and solids were relaxed in rev-vdW-DF2 too, in cells and meshes of their own, and each method has one cutoff for them and the slab. Atoms count as bonded within 1.22 times the sum of their covalent radii plus 0.1 Å, and hollows of different stacking aren't told apart. Wavenumbers are with the slab held still, so by the reduced mass the stretch of a bond to one of its atoms is too low, by up to about half where that atom is much the lighter.", "search": "The learned potential PET-MAD relaxed 112 starts, which were made by docking it at random sites. It then tried 96 changes to the lowest. Another learned potential relaxed 144 more starts. DFT relaxed 5 of the proposed structures.", "known_errors": ["Against 9 binding energies of H, O and small molecules on Ru, Rh and Ir, derived from measurements, the mean absolute error was 0.33 eV (29% of the mean size) in rev-vdW-DF2, 0.49 (43%) in r²SCAN+rVV10, 0.33 (29%) in optB88-vdW and 0.29 (25%) in RPBE. In rev-vdW-DF2, all of them were too strong. RPBE's error is mostly that of NH₃ and two alkanes, which it binds too weakly or not at all. In rev-vdW-DF2, 7 differences between them of over 0.2 eV (0.61 on average) were 25% off, and 100% had the right sign. So rev-vdW-DF2 missed our pass mark (0.2 eV and 25%, with differences under 50% off and 85% right in sign). Trends between faces are barely tested. No measured case had a halogen, a precursor or a large ligand, or was on Mo or a compound.", "In all 26 whole reactions that were checked against tabulated enthalpies (of metal halides, carbonyls and RuO₄), all four methods put the way from the gaseous precursor to the film too far uphill, by a mean 1.6 to 1.9 eV a molecule (47% to 57% of the mean size). Their spread doesn't show this error, and how it's shared among the steps is unknown.", "A random 75 early fragments were searched again, about three times as hard and from another seed. In rev-vdW-DF2 that found a state over 0.1 eV lower (3% of a mean formation energy) in 6 of them, by at most 0.8 eV. The larger ones among them had had about 50 to 65 starts on PET-MAD, where later ones have 112."], "first_starts_that_became_something_else_on_PET-MAD": {"Pt(CO)* + CO*": 19, "Pt* + 2 CO*": 1}, "formation_energy_eV": {"reaction": "Pt(solid) + 2 CH4(g) + 2 H2O(g) → Pt(CO)2* + 6 H2(g)", "rev-vdW-DF2": 2.76, "r²SCAN+rVV10": 3.05, "optB88-vdW": 2.59, "RPBE": 3.22, "range": "0.63 eV, 22% of their mean size (0.46 eV without RPBE)", "signs": "agree"}, "in_rev-vdW-DF2": {"bonded": "Pt to 3 Pt; C to 1 Pt", "bonds_to_the_slab_Å": {"Pt1–Pt(s)": [2.66, 2.68, 2.79], "C4–Pt(s)": [1.99]}, "own_bonds_Å": {"Pt1–C2": 1.87, "C2–O3": 1.15, "Pt1–C4": 2.01, "C4–O5": 1.17}, "bader_charge_e": 0.06, "bader_charges_e": {"Pt1": 0.22, "C2": 1.02, "O3": -1.07, "C4": 0.95, "O5": -1.06}, "work_function_eV": {"clean": 5.95, "with_it": 5.93}, "d_band_centre_of_the_bonded_atoms_when_clean_eV": -2.18, "largest_move_of_a_slab_atom_Å": 0.21, "wavenumbers_cm-1": "21 46 46 49 58 115 231 339 371 412 428 480 500 1849 2037", "poses_and_their_eV_above_it_on_the_structures_mesh": [["Pt to 3 Pt; C to 1 Pt", 0.0], ["Pt to 4 Pt; C to 1 Pt (×2)", 0.04], ["Pt to 3 Pt", 0.15], ["Pt to 3 Pt; C to 3 Pt; C to 1 Pt", 0.18]], "structure_Å": "Pt1 0.00 0.00 2.16; C2 0.38 -0.35 3.95; O3 0.63 -0.58 5.05; C4 -1.17 1.63 2.18; O5 -1.62 2.28 3.05; Pt(s) -0.85 -1.30 -0.01; Pt(s) -1.17 1.60 0.19; Pt(s) 1.51 0.45 -0.01"}, "run_times": ["a search for a fragment's poses with the learned potential PET-MAD (81 atoms): 896 s on 16 vCPUs (Intel Xeon).", "relaxations with a learned potential, and not DFT (81 atoms): 25 s on one shared H100.", "rev-vdW-DF2 relaxation of a slab, 6 runs (76 to 81 atoms): 85 to 542 s each on 16 vCPUs (AMD EPYC, Intel Xeon).", "rev-vdW-DF2 single point on a slab, with a search for lower electronic states, 4 runs (76 to 81 atoms): 26 to 1,594 s each on 16 vCPUs (AMD EPYC, Intel Xeon).", "r²SCAN+rVV10 single point on a slab, with a search for lower electronic states, 2 runs (76 to 81 atoms): 201 to 684 s each on 16 vCPUs (AMD EPYC, Intel Xeon).", "optB88-vdW single point on a slab, with a search for lower electronic states, 2 runs (76 to 81 atoms): 106 to 126 s each on 16 vCPUs (AMD EPYC, Intel Xeon).", "RPBE single point on a slab, with a search for lower electronic states, 2 runs (76 to 81 atoms): 79 to 88 s each on 16 vCPUs (Intel Xeon).", "rev-vdW-DF2 force constants of an adsorbate by finite differences in the DFT code (81 atoms): 889 s on 16 vCPUs (Intel Xeon)."]}